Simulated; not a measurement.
{"formula": "MgV5O12", "space_group": "P1", "property": "piezoelectric response", "method": {"name": "r²SCAN+U (U = 1 eV on V), from the Berry phases and stresses of strained cells, the Born charges and the vibrations at Γ, at 0 K, with those charges from Berry phases, and with the electronic permittivity in HSE06, in its magnetic order", "program": "dft", "known_error": "In our tests of r²SCAN on three crystals like wurtzite, d₃₃ was 2 to 20% from the measured one, and a soft crystal's coefficients, or those whose electrons' and atoms' parts largely cancel, can be much further off; none of those tests was on a magnet."}, "notes": ["Perturbation theory here doesn't take r²SCAN with spin, so the electronic permittivity, on which k² and g rest in part, is HSE06's. In our tests HSE06's electronic permittivity was 5% below the measured one in MnO, and 7 to 25% below PBEsol+U's in four oxides.", "The coefficients are the independent ones of one domain, in Voigt's notation, with x along a and y in the plane of a and b. e is for a held strain, and d for a free crystal. Both change sign in the inverted crystal.", "The remaining notes are on the crystal's structure and ground state.", "In our tests on oxides, the gap in r²SCAN with a U missed measured ones by 0.5 eV on average, and was about as often too wide as too narrow.", "r²SCAN+U can choose the wrong magnetic order, or give one to a crystal that really has none."], "caution": "The crystal's structure or ground state is in some doubt; see the notes after the results.", "values": {"largest_longitudinal_e_C_per_m2": 0.27, "largest_longitudinal_d_pC_per_N": 3.2, "largest_shear_d_pC_per_N": 5.9, "size_of_hydrostatic_d_pC_per_N": 2.1, "largest_longitudinal_g_mV_m_per_N": 32.8, "largest_thickness_coupling_k2_percent": 0.7, "largest_shear_thickness_coupling_k2_percent": 1.5, "largest_clamped_film_e31f_C_per_m2": 0.32, "largest_harvesting_figure_GPa": 0.98, "e_C_per_m2": {"e11": -0.07, "e12": -0.18, "e13": -0.07, "e14": -0.05, "e15": 0.17, "e16": -0.1, "e21": 0.04, "e22": 0.19, "e23": -0.17, "e24": 0.1, "e25": -0.1, "e26": 0.05, "e31": 0.17, "e32": 0.0, "e33": 0.1, "e34": -0.06, "e35": 0.01, "e36": -0.02}, "d_pC_per_N": {"d11": 0.0, "d12": -0.8, "d13": -0.9, "d14": -1.0, "d15": 4.4, "d16": -2.7, "d21": 0.6, "d22": 1.5, "d23": -1.9, "d24": 3.2, "d25": -1.6, "d26": 0.9, "d31": 1.5, "d32": -0.6, "d33": 0.4, "d34": -2.0, "d35": -0.1, "d36": -0.4}}, "structure": {"cell": {"a": 5.759, "b": 6.671, "c": 6.746, "alpha": 84.26, "beta": 74.37, "gamma": 75.23}, "sites": [["Mg", "1a", 0.0012, 0.0007, -0.0016], ["V", "1a", 0.4837, 0.8338, 0.1691], ["V", "1a", 0.4937, 0.3066, 0.2852], ["V", "1a", 0.5095, 0.705, 0.692], ["V", "1a", 0.9873, 0.1231, 0.4793], ["V", "1a", 0.9985, 0.5304, 0.8775], ["O", "1a", 0.0074, 0.3041, 0.9968], ["O", "1a", 0.1409, 0.9596, 0.2599], ["O", "1a", 0.2041, 0.2918, 0.4303], ["O", "1a", 0.3023, 0.541, 0.7409], ["O", "1a", 0.4032, 0.8793, 0.8807], ["O", "1a", 0.4739, 0.5433, 0.1648], ["O", "1a", 0.5274, 0.8135, 0.4586], ["O", "1a", 0.6072, 0.1014, 0.1226], ["O", "1a", 0.6912, 0.2736, 0.4476], ["O", "1a", 0.8071, 0.5593, 0.7059], ["O", "1a", 0.8736, 0.7256, 0.0451], ["O", "1a", 0.993, 0.9945, 0.7006]], "relaxed_in": "r²SCAN+U (U = 1 eV on V)", "starting_structure": "a calculated one from the Materials Project"}, "ground_state": {"method": "r²SCAN+U", "program": "dft", "energy_above_hull_meV_per_atom": 43, "magnetic_order": "ferromagnetic", "kind_of_order_is_decided_in_this_method": false}, "notes_on_the_results": {"notes": ["Elastic constants, with the atoms free and no field: C₁₁ = 115, C₁₂ = 49.3, C₁₃ = 49.0, C₂₂ = 131, C₂₃ = 32.0, C₃₃ = 121, C₄₄ = 31.2, C₅₅ = 38.0 and C₆₆ = 36.6 GPa, among others.", "The longitudinal e is largest in size along (x, y, z) = (0.59, −0.40, 0.70), at +0.27 C/m². Of that, +0.09 comes from the electrons with the atoms held, and +0.18 from the atoms' shifts, to which the vibration at 701 cm⁻¹ (73% O and 27% V, by kinetic energy) gives +0.32.", "A plate's most nearly longitudinal thickness vibration has a coupling k² of up to 0.7%, with the plate's normal along (x, y, z) = (−0.70, −0.19, 0.69). Along it, the static permittivity with the cell held is 9.6, and the stiffness against stretching is 106 GPa. A shear thickness vibration's k² is up to 1.5%, with the normal along (x, y, z) = (0.35, −0.85, 0.38). Its motion is along (x, y, z) = (0.59, 0.46, 0.66), with an e of 0.28 C/m² in size and a stiffness at zero field of 50.5 GPa. The static permittivity along that normal is 11.7.", "In a film that its substrate holds in the plane, the transverse coefficient e₃₁,f, which is the charge on its faces for a stretch in the plane, is up to 0.32 C/m² in size, with the film's normal along (x, y, z) = (0.75, −0.39, 0.53). With that normal, e₃₁,f is −0.32 C/m² for a stretch along (x, y, z) = (0.28, 0.92, 0.28), against −0.19 for one across that. Of the −0.32, +0.07 comes from the electrons with the atoms held, and −0.39 from the atoms' shifts, to which the vibration at 667 cm⁻¹ (80% O and 20% V, by kinetic energy) gives −0.20. The harvesting figure e₃₁,f²/ε is up to 0.98 GPa, with the normal along (x, y, z) = (0.67, −0.37, 0.64), where e₃₁,f is 0.31 C/m² in size and the film's relative permittivity is 11.2.", "In size, the largest longitudinal d is 3.2 pC/N, along (x, y, z) = (0.67, −0.43, 0.60). The largest voltage coefficient g of a plate with electrodes on its faces, which is d over the free crystal's permittivity, both along its normal, is 32.8 mV m/N, along (x, y, z) = (−0.62, −0.30, 0.72). The largest shear coefficient of any cut is 5.9 pC/N in size, with the field along (x, y, z) = (0.37, −0.89, 0.28), and the shear in a plane that contains the field. The hydrostatic coefficient, which is the polarisation that an equal pressure on all sides gives, is 2.1 pC/N in size.", "For comparison, the crystal was relaxed again and calculated wholly in PBEsol, with a U of 2.4 eV on V. Its volume there is 0.1% larger. Its gap on the k-mesh is then 0.52 eV. That gives a largest longitudinal e of 0.30 C/m² and d of 4.2 pC/N. That relaxation, and any run in PBEsol with phonons or Berry phases, count in this record's times, but not in its values.", "The remaining notes are on the crystal's structure and ground state.", "The magnetic order is undecided, since the lowest states are too close to rank with confidence.", "The gap depends on the order: in r²SCAN+U and on the same k-points, another state, with opposed spins and no net moment, has a gap that is 0.06 eV wider."]}, "run_times": {"this_property": ["r²SCAN+U finite-difference Γ-point phonons with their ground state (18 atoms, 175 k-points, spin-polarised): 47 min on 16 vCPUs (AMD EPYC).", "r²SCAN+U single point with Berry-phase polarisation, 122 runs (18 atoms, spin-polarised): from 39 s to 2.5 min (both of those: 252 k-points) on 16 vCPUs, summing to 2.5 h.", "HSE06 single point (18 atoms, 36 k-points, spin-polarised): 6.3 min on 16 vCPUs (AMD EPYC).", "HSE06 DFPT permittivity and Born charges with their ground state (18 atoms, 36 k-points, further k-points of its own for the field's response, spin-polarised): 5.7 min on 32 vCPUs (AMD EPYC).", "PBEsol+U single point, 5 runs (18 atoms, spin-polarised): from 11 s (24 k-points, light settings) to 61 s (175 k-points) on 4 vCPUs, summing to 2.0 min.", "PBEsol+U single point (18 atoms, 192 k-points, spin-polarised): 25 s on 16 vCPUs (AMD EPYC).", "PBEsol+U search for the lowest filling of the orbitals, 2 runs (18 atoms, 12 k-points, spin-polarised, light settings): 22 s to 1.7 min each on 4 vCPUs.", "PBEsol+U relaxation (18 atoms, 80 k-points, spin-polarised, 9 steps): 88 s on 4 vCPUs (Intel Xeon 6975P-C).", "PBEsol+U single point with band energies (18 atoms, 175 k-points, bands at 297 k-points, spin-polarised): 6 s on one H100 GPU.", "PBEsol+U single point with band energies (18 atoms, 175 k-points, bands at 45 k-points, spin-polarised): 40 s on 16 vCPUs (AMD EPYC).", "PBEsol+U single point with band energies (18 atoms, 175 k-points, bands at 30 k-points, spin-polarised): 77 s on 4 vCPUs (Intel Xeon 6975P-C).", "PBEsol+U DFPT Γ-point phonons, permittivity and Born charges with their ground state (18 atoms, 175 k-points, further k-points of its own for the field's response, spin-polarised): 9.0 min on 16 vCPUs (AMD EPYC).", "PBEsol+U single point with Berry-phase polarisation, 13 runs (18 atoms, 392 k-points, spin-polarised): 64 to 95 s each on 16 vCPUs (AMD EPYC), summing to 17 min.", "Together these used 64 vCPU-hours and 6 s of an H100."]}}